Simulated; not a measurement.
{"series": "AlH(CH3)2* → Al(CH3)2* + H* on NiAl(110)", "what_changes": "the layer that covers the face", "about": "These values are gathered from the members' own records, and the series may have further members that aren't given here. A pair of members is compared in the methods that have both. The methods disagree on it if two put it in opposite orders, each by more than any stated margin, and it's otherwise too close to tell if one is within that margin. Signs are counted likewise. A percentage is null where the mean size is within the margin. Agreement between methods doesn't show that they're right.", "quantities": [{"quantity": "the top above the free molecule, in eV", "methods_and_checks": ["Plane-wave PAW DFT. rev-vdW-DF2 made the structures and vibrations, from starts that learned potentials proposed, and r²SCAN+rVV10, optB88-vdW and RPBE are single points on those structures. optB88-vdW is close kin to rev-vdW-DF2, so their agreement shows little. RPBE has no dispersion, so it binds large fragments too weakly, to the slab and to each other. A star marks what is adsorbed. Energies are electronic, with no zero-point energy unless they say so. PET-MAD ran with D3 dispersion. A covered cell keeps its whole layer, and no barrier to getting through that is counted. Against 15 barriers of small molecules on Ru, Rh, Ir and NiAl, derived from measurements (three are those of functionals that match molecular beams, one of them RPBE), the mean absolute error was 0.41 eV (46% of the mean size) in rev-vdW-DF2, 0.50 (55%) in r²SCAN+rVV10, 0.35 (39%) in optB88-vdW and 0.16 (18%) in RPBE. On average rev-vdW-DF2 put the 7 from the gas 0.56 eV (77%) too low, the 5 splittings on the surface 0.29 eV (31%) too low and the 3 recombinations 0.28 eV (22%) too high. In rev-vdW-DF2, 29 differences between them of over 0.2 eV (0.87 on average) were 58% off, and 86% had the right sign. So rev-vdW-DF2 missed our pass mark (0.2 eV and 25%, with differences under 50% off and 85% right in sign). RPBE met it. Trends between faces are barely tested. No measured case had a halogen, a precursor or a large ligand, or was on Mo or a silicide. That check is of clean faces. Among spectators only two values were checked, water's binding among O on Ru and CO's barrier to burning among O on Rh (with 0.44 of a layer, against the measured 0.5), and the mean absolute error was 0.18 eV (20% of the mean size) in rev-vdW-DF2, 0.33 (37%) in r²SCAN+rVV10, 0.18 (21%) in optB88-vdW and 0.27 (30%) in RPBE. These are too few for a pass."], "members": [{"member": "none", "rev-vdW-DF2": -1.72, "r²SCAN+rVV10": -2.04, "optB88-vdW": -1.64, "RPBE": -1.01}, {"member": "iPr-amd*, 2 in the cell, or 1.2 a nm² (iPr-amd is N,N'-diisopropylacetamidinate, C8H17N2)", "rev-vdW-DF2": -1.66, "r²SCAN+rVV10": -1.93, "optB88-vdW": -1.67, "RPBE": -0.53}, {"member": "iPr-dad*, 2 in the cell, or 1.2 a nm² (iPr-dad is 1,4-diisopropyl-1,4-diazabutadiene, C8H16N2)", "rev-vdW-DF2": -1.8, "r²SCAN+rVV10": -2.12, "optB88-vdW": -1.78, "RPBE": -0.63}, {"member": "(Cp)*, 4 in the cell, or 2.4 a nm² (Cp is cyclopentadienyl, C5H5)", "note": "Its own record lists doubts. ", "rev-vdW-DF2": -1.6, "r²SCAN+rVV10": -1.94, "optB88-vdW": -1.55, "RPBE": -0.44}, {"member": "acac*, 4 in the cell, or 2.4 a nm² (acac is acetylacetonate, C5H7O2)", "note": "Its own record lists doubts.", "rev-vdW-DF2": -1.58, "r²SCAN+rVV10": -1.87, "optB88-vdW": -1.6, "RPBE": -0.34}, {"member": "dmap*, 4 in the cell, or 2.4 a nm² (dmap is 1-dimethylamino-2-propoxide, C5H12NO)", "note": "On the lowest proposed path DFT couldn't converge this step's saddle, so the barrier is only an estimate, which may be too high or too low. Its own record lists doubts. ", "rev-vdW-DF2": -1.76, "r²SCAN+rVV10": -2.12, "optB88-vdW": -1.82, "RPBE": -0.43}, {"member": "(EtCp)*, 5 in the cell, or 3.0 a nm² (EtCp is ethylcyclopentadienyl, C7H9)", "note": "Its own record lists doubts. ", "rev-vdW-DF2": -1.09, "r²SCAN+rVV10": -1.35, "optB88-vdW": -1.08, "RPBE": -0.27}, {"member": "Me-amd*, 5 in the cell, or 3.0 a nm² (Me-amd is N,N'-dimethylacetamidinate, C4H9N2)", "rev-vdW-DF2": -0.94, "r²SCAN+rVV10": -1.43, "optB88-vdW": -0.89, "RPBE": 1.46}, {"member": "CH2CHCH2*, 3 in the cell, or 3.2 a nm²", "note": "Its own record lists doubts.", "rev-vdW-DF2": -1.46, "r²SCAN+rVV10": -1.84, "optB88-vdW": -1.42, "RPBE": -0.19}, {"member": "PF3*, 3 in the cell, or 3.2 a nm²", "rev-vdW-DF2": -1.52, "r²SCAN+rVV10": -1.85, "optB88-vdW": -1.52, "RPBE": -0.42}, {"member": "(Cp)*, 6 in the cell, or 3.7 a nm² (Cp is cyclopentadienyl, C5H5)", "note": "Its own record lists doubts. ", "rev-vdW-DF2": -0.96, "r²SCAN+rVV10": -1.11, "optB88-vdW": -1.02, "RPBE": -0.04}, {"member": "CH3*, 5 in the cell, or 5.3 a nm²", "rev-vdW-DF2": -1.7, "r²SCAN+rVV10": -2.01, "optB88-vdW": -1.68, "RPBE": -0.66}, {"member": "CH3*, 7 in the cell, or 7.5 a nm²", "note": "Its own record lists doubts. ", "r²SCAN+rVV10": -1.17, "optB88-vdW": -0.71, "RPBE": 0.6}, {"member": "Cl*, 7 in the cell, or 7.5 a nm²", "note": "The saddle's mode hardly changes the reacting Al–H distance, so it's mainly another motion, such as a turn, a slide or an approach to the slab. Its own record lists doubts.", "rev-vdW-DF2": -1.53, "r²SCAN+rVV10": -1.85, "optB88-vdW": -1.53, "RPBE": -0.33}, {"member": "CO*, 8 in the cell, or 8.5 a nm²", "note": "Its own record lists doubts.", "rev-vdW-DF2": -0.65, "r²SCAN+rVV10": -0.79, "optB88-vdW": -0.75, "RPBE": 0.71}, {"member": "Al*, 12 in the cell, or 12.8 a nm²", "note": "Its own record lists doubts.", "rev-vdW-DF2": -1.18, "r²SCAN+rVV10": -1.23, "optB88-vdW": -1.23, "RPBE": -0.63}, {"member": "Ni*, 21 in the cell, or 22.4 a nm²", "note": "Its own record lists doubts.", "rev-vdW-DF2": -2.63, "r²SCAN+rVV10": -3.02, "optB88-vdW": -2.57, "RPBE": -1.8}]}]}